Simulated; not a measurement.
{"formula": "Bi6TiO8(PO4)2", "space_group": "C2", "property": "large polarons", "method": {"name": "r²SCAN, by Fröhlich's model and Feynman's solution of it, from the band masses, the Born charges and the vibrations at Γ", "program": "dft", "known_error": "In our tests on six simple semiconductors and halides, the electrons' coupling lay within 20% of the value that follows from measurements in five (listed by Devreese, arXiv:cond-mat/0004497) and was half of it in CuCl (whose measured phonon we took from memory), and holes, edges of d or f bands and compounds of Pb, Bi or Po weren't tested."}, "notes": ["Spin–orbit coupling is left out. Where an edge is made of the levels of Bi, other than s levels, it can change that carrier's mass severalfold, and the other values change with the mass.", "Masses are in electron masses, at the polar phonons' energy from each band edge, and α is the Fröhlich coupling. The model leaves out short-range forces, which can trap a carrier whatever its α.", "Here k is in the reciprocal vectors of the cell that is given."], "structure": {"cell": {"a": 15.32, "b": 5.401, "c": 11.311, "beta": 132.47}, "sites": [["Bi", "4c", 0.0108, 0, 0.6779], ["Bi", "4c", 0.161, 0.4523, 0.9857], ["Bi", "4c", 0.1615, 0.4982, 0.6524], ["Ti", "2a", 0, 0.0185, 0], ["P", "4c", 0.1421, 0.5344, 0.2712], ["O", "2b", 0, 0.254, 0.5], ["O", "2b", 0, 0.7428, 0.5], ["O", "4c", 0.0671, 0.5187, 0.3156], ["O", "4c", 0.0878, 0.0715, 0.9439], ["O", "4c", 0.1017, 0.7726, 0.1633], ["O", "4c", 0.1143, 0.3101, 0.1638], ["O", "4c", 0.1681, 0.2652, 0.8178], ["O", "4c", 0.1725, 0.7612, 0.8224], ["O", "4c", 0.2253, 0.0567, 0.5912]], "relaxed_in": "r²SCAN", "starting_structure": "a calculated one from the Materials Project"}, "values": {"electron_frohlich_coupling": 6.83, "electron_polaron_binding_meV": null, "electron_polaron_mass_m_e": null, "hole_frohlich_coupling": null, "hole_polaron_binding_meV": null, "hole_polaron_mass_m_e": null, "mean_longitudinal_polar_phonon_meV": 52}, "ground_state": {"method": "r²SCAN", "program": "dft", "energy_above_hull_meV_per_atom": 0, "magnetic_order": "none"}, "notes_on_the_results": {"notes": ["ε∞ is 4.94 and ε₀ is 36.7, and 1/ε∞ − 1/ε₀, as a mean over directions, is 0.174. The longitudinal polar modes that screen most lie between 19 and 118 meV. One mean stands for them only roughly.", "Electrons, at the zone-boundary point k = (1, 0, 0): the conductivity mass is 3.3, and α uses ⟨√m⟩² = 5.3. Summed over the polar modes, α is 6.83, and with a mean phonon of 52 meV the length √(ħ/2mω) is 3.7 Å. The polaron is bound by 412 meV, and its mass is 130. With the band's anisotropy, the coupling adds to the polaron's mass, to first order, as α = 11.57 would in a round band. By direction and band, the masses run from about 1.0 to 28 or more, so one mass stands for them only roughly. The polaron's binding and mass count as no value, since so strongly coupled a carrier may well trap itself and hop, which a large polaron's model doesn't describe. Many carriers would lie further from the edge than the band was followed, so the conductivity mass and the polaron's mass are rough.", "Holes, at a point near k = (0, 0.2, 0): the conductivity mass is 4.9, and α uses ⟨√m⟩² = 5.3. Summed over the polar modes, α is 6.83, and with a mean phonon of 52 meV the length √(ħ/2mω) is 3.7 Å. The polaron is bound by 412 meV, and its mass is 120. With the band's anisotropy, the coupling adds to the polaron's mass, to first order, as α = 9.84 would in a round band. By direction and band, the masses run from about 1.4 to 16 or more, so one mass stands for them only roughly. The polaron's binding and mass are unsure, since so strongly coupled a carrier may well trap itself and hop, which a large polaron's model doesn't describe. Many carriers would lie further from the edge than the band was followed, so the conductivity mass and the polaron's mass are rough. None of these numbers for the holes counts as a value, since in r²SCAN another valley at a point near k = (1, 0.42, −0.5), or a flat stretch of the band, lies within 0.05 eV of their edge, and the model leaves that out.", "Each band within 0.12 eV of an edge is calculated out to 0.4 Å⁻¹ from it, and interpolated smoothly between the calculated directions. The conductivity mass is from the carriers' mean squared speed in those bands, by Boltzmann's weights. Their kT is set to two fifths of the phonons' energy, so that a parabolic band's current would be carried at that energy.", "For the coupling and the range of masses, a band is taken as a parabola in each direction, which understates α and the polaron's mass where it flattens further out. Where it doesn't reach the phonons' energy, the parabola is fitted where it comes nearest to that, and is rough. In the coupling, a split-off band counts by its Boltzmann factor at 300 K, or is left out if it's over 0.04 eV away and flat in some direction. A polaron's mass is the conductivity mass times the factor that Feynman's whole solution gives for the ellipsoid that best fits its band.", "The remaining notes are on the crystal's structure and ground state.", "Without spin–orbit coupling, a wide gap in r²SCAN of an oxide of Bi is typically within about 10% of the measured edge of absorption."]}, "run_times": {"this_property": ["r²SCAN DFPT Γ-point phonons, permittivity and Born charges with their ground state (25 atoms, 24 k-points, further k-points of its own for the field's response): 84 s on 16 vCPUs (AMD EPYC).", "r²SCAN DFPT Γ-point phonons with their ground state (25 atoms, 120 k-points): 3.5 min on 16 vCPUs (AMD EPYC).", "r²SCAN single point with band energies, 2 runs (25 atoms, 24 k-points): 33 s (bands at 105 k-points) and 58 s (bands at 196 k-points) on 16 vCPUs (AMD EPYC).", "r²SCAN single point with band energies, 2 runs (25 atoms, 24 k-points, bands at 15 k-points): 22 to 26 s each on 4 vCPUs (AMD EPYC).", "Together these used 1.8 vCPU-hours."]}}